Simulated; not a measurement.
{"fragment": "CH3CH2CH2CH3", "formula": "C4H10", "face": "Rh(211)", "about": "Part of a network of reactions for the thermal atomic layer deposition of Rh on itself. The slab was cut from the crystal at rev-vdW-DF2's lattice (a = 3.811 Å), and is 8.4 Å thick, with its lowest 50% of atoms held. It has (111) terraces three atoms wide, between (100) steps. In rev-vdW-DF2's tests of this slab with Cl, CO and an adatom, a finer k-mesh than the energies' moved an energy of adsorption by up to 0.02 eV (1.3%), a wider cell (where the site was the same) by 0.006 eV (0.4%), and more held layers by 0.03 eV (1.7%), where the percentages are of those energies' mean size. The clean slab has no moment in rev-vdW-DF2, but r²SCAN+rVV10 has a magnetic state that is 2 meV an atom lower, which isn't used.", "method": "Plane-wave PAW DFT. rev-vdW-DF2 made the structures and vibrations, from starts that learned potentials proposed, and r²SCAN+rVV10, optB88-vdW and RPBE are single points on those structures. optB88-vdW is close kin to rev-vdW-DF2, so their agreement shows little, and RPBE has no dispersion, so it binds large fragments too weakly. A star marks what is adsorbed. Each fragment is alone in its cell on a clean face, where a film that grows is crowded and rough. Energies are electronic, with no zero-point energy unless they say so. The slab is Rh72, with its lowest 36 atoms held, in a cell of 1.07 nm² by 25 Å, with a dipole correction. Its k-mesh is 2×2 shifted for structures and 3×3 for energies, which are extrapolated from a Gaussian smearing of 0.2 eV. Each energy had a search for lower electronic states. rev-vdW-DF2's also tested for a magnet, and the other methods have spin only where it found one. Free molecules and solids were relaxed in rev-vdW-DF2 too, in cells and meshes of their own, and each method has one cutoff for them and the slab. Atoms count as bonded within 1.22 times the sum of their covalent radii plus 0.1 Å, and hollows of different stacking aren't told apart. Wavenumbers are with the slab held still, so by the reduced mass the stretch of a bond to one of its atoms is too low, by up to about half where that atom is much the lighter.", "search": "The learned potential PET-MAD relaxed 112 starts, which were made by docking it at random sites. It then tried 64 changes to the lowest. Another learned potential relaxed 144 more starts. DFT relaxed 5 of the proposed structures.", "known_errors": ["Against 9 binding energies of H, O and small molecules on Ru, Rh and Ir, derived from measurements, the mean absolute error was 0.33 eV (29% of the mean size) in rev-vdW-DF2, 0.49 (43%) in r²SCAN+rVV10, 0.33 (29%) in optB88-vdW and 0.29 (25%) in RPBE. In rev-vdW-DF2, all of them were too strong. RPBE's error is mostly that of NH₃ and two alkanes, which it binds too weakly or not at all. In rev-vdW-DF2, 7 differences between them of over 0.2 eV (0.61 on average) were 25% off, and 100% had the right sign. So rev-vdW-DF2 missed our pass mark (0.2 eV and 25%, with differences under 50% off and 85% right in sign). Trends between faces are barely tested. No measured case had a halogen, a precursor or a large ligand, or was on Mo or a compound.", "A random 75 early fragments were searched again, about three times as hard and from another seed. In rev-vdW-DF2 that found a state over 0.1 eV lower (3% of a mean formation energy) in 6 of them, by at most 0.8 eV. The larger ones among them had had about 50 to 65 starts on PET-MAD, where later ones have 112."], "adsorption_energy_eV": {"reaction": "CH3CH2CH2CH3(g) → CH3CH2CH2CH3*", "rev-vdW-DF2": -0.65, "r²SCAN+rVV10": -0.82, "optB88-vdW": -0.76, "RPBE": 0.3, "range": "1.12 eV, 177% of their mean size (0.17 eV without RPBE)", "signs": "differ, but only by RPBE's"}, "formation_energy_eV": {"reaction": "4 CH4(g) → CH3CH2CH2CH3* + 3 H2(g)", "rev-vdW-DF2": 1.3, "r²SCAN+rVV10": 1.39, "optB88-vdW": 1.2, "RPBE": 2.68, "range": "1.48 eV, 90% of their mean size (0.19 eV without RPBE)", "signs": "agree"}, "desorption": {"about": "Whole, by detailed balance with an ideal gas, assuming that every collision sticks with no barrier, on 15 sites a nm². It may react sooner. The adsorbate's atoms vibrate harmonically on a rigid slab, with imaginary modes and those under 50 cm⁻¹ raised to that, which understates the entropy of what is loosely bound.", "°C": [200, 300, 400], "rev-vdW-DF2_zero_point_change_on_adsorbing_eV": -0.07, "free_energy_of_adsorption_at_10_Pa_eV": {"rev-vdW-DF2": [0.42, 0.65, 0.87], "r²SCAN+rVV10": [0.25, 0.48, 0.7], "optB88-vdW": [0.32, 0.54, 0.77]}, "log10_rate_constant_per_s": {"rev-vdW-DF2": [8.5, 9.7, 10.5], "r²SCAN+rVV10": [6.7, 8.2, 9.2], "optB88-vdW": [7.4, 8.8, 9.7], "range": [1.8, 1.5, 1.3]}, "unbound_at_this_structure_or_too_weakly_bound_for_a_rate_in": ["RPBE"]}, "in_rev-vdW-DF2": {"bonded": "no bond to the slab", "bonds_to_the_slab_Å": "none, and the nearest contact is 2.13 Å", "own_bonds_Å": {"C1–C5": 1.52, "C5–C8": 1.52, "C8–C11": 1.52}, "bader_charge_e": 0.01, "bader_charges_e": {"C1": 0.02, "C5": 0.05, "C8": 0.05, "C11": 0.02}, "work_function_eV": {"clean": 5.15, "with_it": 4.68}, "largest_move_of_a_slab_atom_Å": 0.02, "wavenumbers_cm-1": "34 38 43 78 90 122 161 216 255 265 421 682 762 823 907 941 1002 1047 1122 1136 1194 1236 1263 1320 1321 1347 1347 1370 1398 1413 1419 1424 2557 2676 2782 2845 2920 2934 2959 2964 2997 3016", "poses_and_their_eV_above_it_on_the_structures_mesh": [["no bond to the slab", 0.0], ["H to 1 Rh", 0.02], ["no bond to the slab", 0.02], ["no bond to the slab", 0.06]], "structure_Å": "C1 0.00 0.00 2.65; H2 -0.32 1.05 2.53; H3 -0.40 -0.40 3.59; H4 -0.50 -0.57 1.82; C5 1.51 -0.16 2.55; H6 1.87 0.29 1.60; H7 2.00 0.41 3.36; C8 1.98 -1.61 2.61; H9 1.52 -2.16 1.73; H10 1.55 -2.11 3.50; C11 3.49 -1.78 2.56; H12 3.96 -1.30 3.43; H13 3.79 -2.83 2.54; H14 3.90 -1.30 1.65"}, "run_times": ["a search for a fragment's poses with the learned potential PET-MAD (86 atoms): 1,152 s on 16 vCPUs (Intel Xeon).", "relaxations with a learned potential, and not DFT (86 atoms): 35 s on one shared H100.", "rev-vdW-DF2 relaxation of a slab, 6 runs (72 to 86 atoms): 34 to 1,108 s each on 16 vCPUs (AMD EPYC, Intel Xeon).", "rev-vdW-DF2 single point on a slab, with a search for lower electronic states, 3 runs (72 to 86 atoms): 25 to 1,154 s each on 16 vCPUs (AMD EPYC, Intel Xeon).", "r²SCAN+rVV10 single point on a slab, with a search for lower electronic states, 2 runs (72 to 86 atoms): 122 to 317 s each on 16 vCPUs (AMD EPYC, Intel Xeon).", "optB88-vdW single point on a slab, with a search for lower electronic states, 2 runs (72 to 86 atoms): 38 to 143 s each on 16 vCPUs (AMD EPYC, Intel Xeon).", "RPBE single point on a slab, with a search for lower electronic states, 2 runs (72 to 86 atoms): 29 to 51 s each on 16 vCPUs (AMD EPYC).", "rev-vdW-DF2 force constants of an adsorbate by finite differences in the DFT code, 3 runs (86 atoms): 380 to 747 s each on 16 vCPUs (AMD EPYC, Intel Xeon)."]}